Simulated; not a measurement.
{"formula": "Mg2NiPdAs2", "space_group": "Ibam", "property": "Bader charges", "method": {"name": "r²SCAN, with Bader's analysis of the density", "program": "our DFT code", "known_error": "In our tests on over 100 crystals, our DFT code's and VASP's mean charges of an element differed by 0.01 e in the median, and by about 0.3 e at most, in perchlorates, where our DFT code's match a calculation with all the electrons."}, "notes": ["A Bader charge is not an oxidation state: in a salt it's usually smaller, and in an alloy it also counts how the atoms share the space.", "Our own script averages the atoms' charges, and gives any maximum of the density on a bond between two like atoms of a non-metal or metalloid to those atoms.", "Electrons between the atoms, as in an electride, count as an atom's unless the density has a maximum there."], "structure": {"cell": {"a": 5.756, "b": 12.09, "c": 5.729}, "sites": [["Mg", "8j", 0.2378, 0.3444, 0], ["Ni", "4a", 0, 0, 0.25], ["Pd", "4b", 0.5, 0, 0.25], ["As", "8j", 0.2176, 0.1239, 0]], "relaxed_in": "r²SCAN", "starting_structure": "a calculated one from the Alexandria database"}, "values": {"mean_charges_e": {"Mg": 1.62, "Ni": -0.15, "Pd": -0.71, "As": -1.19}, "mean_basin_volumes_Å3": {"Mg": 6.2, "Ni": 13.2, "Pd": 19.3, "As": 27.4}}, "ground_state": {"method": "r²SCAN", "program": "our DFT code", "energy_above_hull_meV_per_atom": 58, "magnetic_order": "none"}, "run_times": {"this_property": ["Our DFT code, r²SCAN single point with Bader charges (12 atoms, 432 k-points): 45 s on 4 vCPUs (AMD EPYC)."]}}